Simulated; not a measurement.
{"formula": "HfF4", "space_group": "P4_2/m", "property": "electronic permittivity and Born charges", "method": {"name": "HSE06 perturbation theory, with the ions held, on the structure from r²SCAN", "program": "dft", "known_error": "In our tests of HSE06 on 19 crystals without moments, the electronic permittivity was typically 2% from the measured one, and at worst 35% too low."}, "notes": ["The indices and the reflectance, at normal incidence, hold well below the gap and above the vibrations, and the polarisability is by Clausius and Mossotti's relation. A single permittivity is a mean over directions, and the single index and the reflectance follow from the mean electronic permittivity. The principal indices are listed lowest first, and the birefringence is their spread.", "Tensors have x along a and y in the plane of a and b, and a Born tensor is that of the atom at its site's listed position, with a row for each direction of the field. An element's sites are numbered in the structure's order.", "The structure's stability wasn't tested in HSE06.", "The values leave out spin–orbit coupling.", "The remaining notes are on the crystal's structure and ground state.", "The gap of a halide in r²SCAN is typically 25 to 35% too narrow, by our tests."], "structure": {"cell": {"a": 7.867, "c": 7.681}, "sites": [["Hf", "8k", 0.1805, 0.3174, 0.2302], ["F", "4i", 0, 0.5, 0.2986], ["F", "4j", 0.1645, 0.4615, 0], ["F", "4j", 0.2084, 0.1717, 0], ["F", "4j", 0.3182, 0.8049, 0], ["F", "8k", 0.0597, 0.7885, 0.193], ["F", "8k", 0.2967, 0.5629, 0.2873]], "relaxed_in": "r²SCAN", "starting_structure": "a calculated one from the Materials Cloud three-dimensional crystals database, as copied in the data set Massive Atomic Diversity"}, "values": {"electronic_permittivity": 2.5, "refractive_index": 1.58, "principal_refractive_indices": [1.579, 1.58, 1.58], "birefringence": 0.001, "reflectance_below_the_gap": 0.051, "electronic_polarisability_Å3_per_formula_unit": 4.72, "electronic_permittivity_tensor": [[2.5, 0, 0], [0, 2.5, 0], [0, 0, 2.49]], "born_charges_e": [{"site": "Hf", "mean": 5.07, "tensor": [[5.15, -0.21, 0.03], [-0.21, 5.01, 0.13], [0.07, 0, 5.05]]}, {"site": "F1", "mean": -1.26, "tensor": [[-1.54, 0.87, 0], [0.79, -1.55, 0], [0, 0, -0.7]]}, {"site": "F2", "mean": -1.17, "tensor": [[-0.63, 0.05, 0], [0.05, -0.93, 0], [0, 0, -1.94]]}, {"site": "F3", "mean": -1.17, "tensor": [[-0.66, 0.09, 0], [0.08, -0.92, 0], [0, 0, -1.92]]}, {"site": "F4", "mean": -1.37, "tensor": [[-0.68, -0.02, 0], [-0.04, -0.65, 0], [0, 0, -2.77]]}, {"site": "F5", "mean": -1.29, "tensor": [[-2.35, -0.48, -0.14], [-0.5, -0.81, -0.04], [-0.18, -0.03, -0.71]]}, {"site": "F6", "mean": -1.3, "tensor": [[-0.8, -0.48, -0.05], [-0.41, -2.42, -0.13], [-0.07, -0.14, -0.68]]}]}, "measured": ["Measured on HfF4 (C2/c): size of the birefringence 0.04 (at 589 nm)."], "ground_state": {"method": "r²SCAN", "program": "dft", "energy_above_hull_meV_per_atom": 0, "magnetic_order": "none"}, "run_times": {"this_property": ["HSE06 single point (40 atoms, 8 k-points): 28 s on 16 vCPUs (AMD EPYC).", "HSE06 DFPT permittivity and Born charges with their ground state (40 atoms, 8 k-points, further k-points of its own for the field's response): 2.9 min on 16 vCPUs (AMD EPYC).", "Together these used 54 vCPU-minutes."]}}